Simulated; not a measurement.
{"formula": "Rb2GeVF6", "space_group": "Fm-3m", "property": "magnetic ground state among collinear orders", "method": {"name": "r²SCAN+U (U = 1 eV on V)", "program": "dft", "known_error": "On oxides and halides with a U in our tests, it told rightly whether a magnet has a net moment or is an antiferromagnet in 158 of 184, missed measured ordered moments by 0.3 μB on average, and gave an order to 10 of 11 that really have none. Its competing phases and elements may have used any of our builds. Put on one zero, their energies agreed within 0.13 meV per atom in nine of ten, but about one magnetic run in fifty ended in another state."}, "notes": ["The moments are spins alone, and a site's is that within a sphere whose radius is about 0.4 of its atom's shortest bond.", "In our tests on five chlorides and bromides, the gap in r²SCAN with a U was up to 1.5 eV too narrow. We have tested no fluoride, whose gap may be several eV too narrow."], "caution": "Some of these results are doubtful; see the notes after them.", "structure": {"cell": {"a": 8.611}, "sites": [["Rb", "8c", 0.25, 0.25, 0.25], ["Ge", "4a", 0, 0, 0], ["V", "4b", 0.5, 0.5, 0.5], ["F", "24e", 0.2577, 0, 0]], "relaxed_in": "r²SCAN+U (U = 1 eV on V)", "starting_structure": "a calculated one from the Alexandria database"}, "values": {"magnetic_order": "ferromagnetic", "kind_of_order_is_decided_in_this_method": false, "net_moment_μB_per_formula_unit": 3.0, "magnetisation_T": 0.22, "site_moments_μB": {"V": 2.28}, "list_of_orders": [{"order": "spins opposed in half of the V–V pairs at 6.09 Å", "energy_meV_per_magnetic_atom": -0.1}, {"order": "parallel spins", "energy_meV_per_magnetic_atom": 0}, {"order": "spins opposed in 2/3 of the V–V pairs at 6.09 Å", "energy_meV_per_magnetic_atom": 0.3}, {"order": "no moments", "energy_meV_per_magnetic_atom": 3686}]}, "ground_state": {"method": "r²SCAN+U", "program": "dft", "energy_above_hull_meV_per_atom": 171}, "notes_on_the_results": {"notes": ["By their coarse meshes of k-points, the list's energies can be several meV off.", "The lowest orders that were compared lie within 1 meV per magnetic atom of each other, so in this method the crystal would order only below about 10 K, if at all, unless other pairs of spins couple more strongly.", "The magnetic order is undecided, since the lowest states are too close to rank with confidence. One of them has opposed spins and no net moment, and the values are for another.", "No state is clearly lower than this one, of those found from four collinear starts. The list's distances and energies, per V, are from rougher runs with fewer k-points, on the structure relaxed from parallel spins. With the full k-points, and relaxed only where that promised a gain, the best other state lies 0.1 meV per V lower. That is so slight that parallel spins are shown by convention. The gap depends on the order: in r²SCAN+U and on the same k-points, another state, with opposed spins and no net moment, has a gap that is 0.13 eV wider. In the list, the state at +3686 is a metal."]}}